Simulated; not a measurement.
{"formula": "Ba4Ti3O10", "space_group": "Fmm2", "property": "point defect", "of": {"defect": "interstitial H"}, "method": {"name": "DD-RSH-CAM supercell at one k-point, with the atoms held where r²SCAN left them after a search in PBEsol, and corrected for its size", "program": "VASP 6.6.1, with our DFT code for the band gap and the permittivities, and pydefect 0.10.1 for the correction", "known_error": "Hydrogen's levels were 0.13 eV from measured ones on average in eight semiconductors, though in wide gaps it came out deep where a shallow state is also seen."}, "notes": ["Charges from +1 to −1 were calculated, in a supercell of 85 atoms whose images lie 9.0 Å apart. There, at one mean-value k-point, away from Γ, VASP relaxed eleven defect structures with PBEsol, and then, with r²SCAN, the best at each charge that the defect held. A relaxation stops, often at its first step in the second functional, once it is predicted to gain under 4 meV more in the first or 8 meV in the second, and that gain is counted. One that runs out of steps may have up to 50 meV left. The size correction (after Kumagai and Oba) uses a static permittivity of 29 to 44 by axis.", "VASP then ran DD-RSH-CAM on four of the defect's structures and on the perfect cell, with the atoms held. Those are the states that were stable in r²SCAN or might become so, and the hybrid hasn't tested any other charge. The valence-band top is the perfect cell's highest level, moved by r²SCAN's step from its k-point to the true top, and the gap of 5.0 eV is DD-RSH-CAM's by our DFT code. DD-RSH-CAM's share of exact exchange falls from 100% at short range to 20% at long range, which is the inverse of the crystal's electronic permittivity, and is half way between at 0.3 Å. Where a band edge is made of d levels whose shell isn't full, DD-RSH-CAM's gap can be far too wide: by 1 to 3 eV in the monoxides from MnO to NiO (Liu et al., 2020, J. Phys.: Condens. Matter 32, 015502). In our tests it is 0.7 eV too wide in TiO₂, whose shell is empty, and in LiCoO₂, whose cobalt has no moment, it is 6.5 eV where HSE06 gives 4.2.", "Only its likeliest places were calculated, so a lower one may have been missed. Only the nearest neighbours are listed, so longer bonds may be left out.", "The remaining notes are on the crystal's structure and ground state.", "The gap in r²SCAN is typically 20 to 30% too narrow, by our tests."], "caution": "Some of these results are doubtful; see the notes after them.", "values": {"host_band_gap_eV": 4.97, "stable_charges": [1, -1], "transition_levels": [{"charges": "+1/-1", "above_valence_band_eV": 3.97, "below_conduction_band_eV": 1.0}]}, "structure": {"cell": {"a": 5.701, "b": 29.168, "c": 5.722}, "sites": [["Ba", "8c", 0, 0.0677, 0], ["Ba", "8c", 0, 0.2016, 0.0016], ["Ti", "4a", 0, 0, 0.4855], ["Ti", "8c", 0, 0.1374, 0.4879], ["O", "8c", 0, 0.068, 0.5158], ["O", "8c", 0, 0.2036, 0.5152], ["O", "8d", 0.244, 0, 0.2691], ["O", "16e", 0.2446, 0.1369, 0.2669]], "relaxed_in": "r²SCAN", "starting_structure": "a calculated one from the Materials Project"}, "ground_state": {"method": "r²SCAN", "program": "our DFT code", "energy_above_hull_meV_per_atom": 3, "magnetic_order": "none"}, "notes_on_the_results": {"notes": ["As the Fermi level rises through the gap, the defect's charge goes from +1 to −1. (+1/−1) lies 3.97 eV above the valence-band top and 1.00 eV below the conduction-band bottom. It takes more than one electron at once (negative U), and there the charge 0 lies 0.17 eV higher.", "Counting from the valence-band top, the study from r²SCAN's energies, in HSE06's gap of 3.8 eV, has (+1/−1) at 3.19 eV. That puts (+1/−1) 0.65 eV below HSE06's conduction-band bottom.", "At a charge of +1, it has 1 O at 0.97 Å. At a charge of −1, it has 4 Ba at 2.41 Å and 4 O at 2.58 to 2.62 Å.", "At a charge of 0, DD-RSH-CAM leaves a force of 1.7 eV/Å, net of any in the perfect cell, on an atom of a localised state that misses being stable by 0.17 eV, so that state might gain up to some tenths of an eV by relaxing."]}, "run_times": {"this_property": ["Our DFT code, r²SCAN DFPT permittivity and Born charges with their ground state (17 atoms, 60 k-points, further k-points of its own for the field's response): 18 s on 16 vCPUs (AMD EPYC).", "Our DFT code, RPA@r²SCAN dielectric matrix at one q-point with its ground state (17 atoms, 9 k-points, 992 empty bands, 150 eV screening cutoff): 58 s on 16 vCPUs (AMD EPYC).", "Our DFT code, DD-RSH-CAM single point (17 atoms, 49 k-points): 92 s on 16 vCPUs (AMD EPYC).", "Our DFT code, DD-RSH-CAM's screened stand-in single point with band energies (17 atoms, 49 k-points, bands at 4 k-points): 2.6 min on 16 vCPUs (AMD EPYC).", "Our DFT code, r²SCAN single point (17 atoms, 40 k-points): 17 s on 4 vCPUs (AMD EPYC).", "Our DFT code, HSE06 single point with band energies (17 atoms, 49 k-points, bands at 4 k-points): 2.2 min on 16 vCPUs (AMD EPYC).", "Our DFT code, r²SCAN single point with band energies (17 atoms, 81 k-points, bands at 4 k-points): 24 s on 4 vCPUs (AMD EPYC).", "Our DFT code, r²SCAN DFPT Γ-point phonons, permittivity and Born charges with their ground state (17 atoms, 60 k-points, further k-points of its own for the field's response): 45 s on 16 vCPUs (AMD EPYC).", "pydefect, finite-size charge corrections, 17 runs: 2 to 6 s each on 4 vCPUs (AMD EPYC), summing to 51 s.", "Its runs, timed or not, include those on the perfect crystal, and the semilocal search for the defect's structures."]}}